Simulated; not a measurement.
{"film": "amorphous In–Zn oxide (In:Zn = 1:2)", "defect": "one added H", "series": "Added H atoms in amorphous In–Zn oxide (In:Zn = 1:2), from site to site", "method": "Plane-wave PAW DFT in our DFT code, at the one k-point (¼, ¼, ¼) and at the film's own fixed lattice. r²SCAN found the structures, with the middle of a smooth cutoff at 330 eV in the searches and then at 540 eV. HSE06, DD-PBE0 and HISS are single points at those structures, at 510 eV. DD-PBE0 has 1/ε∞ = 0.249 of exact exchange, by the film's calculated ε∞, and HISS is a double range-separated hybrid. An even number of electrons was relaxed without spin, and then tested for a lower magnetic state in r²SCAN, but in the hybrids only at saddles with a narrow gap. \"HSE06, relaxed\" is no single point, but has each structure converged again in HSE06. At each charge DFT relaxed starting structures about the site, and for a full shell that stayed there a learned potential proposed more. The lowest form at the site was taken, which needn't be the lowest in the cell. Where hops were searched, it then settled, step by step, into any lower minimum that it reaches with its electrons kept, either over less than 0.2 eV or, if that minimum is no hop away, by a way no higher than its lowest hop. Values are for the settled form unless they say otherwise. H was searched throughout one sphere, of radius 3.5 Å about an O, so its forms lie at different places. At +1 it's a hydroxyl. At −1 it was searched as H⁻ on metal, and separately as a hydroxyl beside two electrons that metals trap within 4.2 Å of the H, and a level takes the lower of those in each method unless it says otherwise. That second search mostly began by drawing two metals together as the O between them made way. It had no learned potential, hops or settling, so how fast its form arises is unknown, and charge 0 wasn't started from it. A formation energy has the Fermi level at the conduction edge, counts O from ½O₂ and H from ½H₂ at rest, and has Kumagai and Oba's correction for a charge's images. A level (q/q′) is the Fermi level at which those charges tie. Levels are counted from the same method's conduction edge in the perfect cell, with its atoms at rest, so a negative one is in the gap and a positive one in the band. That edge is at Γ, from a 2×2×2 mesh. Electrons that spread over more than a quarter of the atoms are the band's, and give no value. Atoms' shares and charges, lengths and harmonic wavenumbers are r²SCAN's. A free energy adds the ideal gas and three modes for each atom that comes or goes, and no other change in the film's vibrations or edges. To see whether the glass itself had relaxed, each full shell's form was undone, with any missing O put back in the best of up to 25 holes. A form one hop away wasn't, and may include such a gain. It's the end of one of the lowest few hops, and others may end lower. In, Ga and Zn count as bonded to O within 2.65, 2.35 and 2.5 Å, and to H within 2.45, 2.2 and 2.25. A bond to O is broken or made if it passes that by 0.15 Å on both sides. Coordinates are in Å from the O, the vacant site, the H or the middle of two H.", "film's_making": "The film is modelled by 7 cubic, periodic and stoichiometric cells of 156 atoms, with no surface and no hydrogen of their own. A learned potential cooled each from a melt, at 10 K/ps from 1,900 to 700 K, at no pressure. 1 more of this film's cells was dropped for beginning to crystallise. r²SCAN relaxed the cells to zero pressure, though a cube keeps a shear stress of about 1 GPa, and aged them: it put a vacancy (neutral, and +2) or a proton at each O, or a hydride beside each metal atom, relaxed, undid that and relaxed again, and kept any form that was over 0.04 eV lower with no O–O or metal–metal bond. A wider search can still find lower ones. A sputtered or ALD film isn't made so, and its structure may differ.", "known_errors": "At 34 sites r²SCAN's search was repeated with twice the effort and another seed. Of their 60 forms, 49 kept their energy within 0.05 eV. Seven came out lower, by up to 0.4 eV (about 30% of r²SCAN's gap), and four higher, by up to 0.75. Forms in five compositions were relaxed again in cells eight times as large, in r²SCAN at the lower cutoff and with no new search. Some bare vacancies then gave their electrons to the band, and fell by 0.4 to 1.5 eV (30% of r²SCAN's gap or more), so the small cell can hold forms that a film wouldn't. They were all three neutral ones whose filled level lay within 0.3 eV of the conduction edge, three of 13 from there to 0.7, and seven of nine at +1 within 0.6, but none of 13 deeper forms. With electrons kept at the defect, 39 levels moved by 0.05 eV (root mean square; 4% of that gap), and 81 formation energies by 0.06, but 20 others, in which more than five atoms move over 0.5 Å, by 0.18 (15%). At the same structures, 16 r²SCAN levels differed in VASP by 0.04 eV, and 40 formation energies by 0.07 (root mean squares; 3 and 5% of the gap). From each method's conduction edge, 29 levels lay on average 0.57 eV higher in r²SCAN than in the RPA with G₀W₀'s edge, and 0.40 higher in HSE06 (19 and 14% of G₀W₀'s gap). DD-PBE0's and HISS's differed from the RPA's by 2 and 5% of it (root mean squares), though their gaps are 17% wider. Those tests were made before the hydroxyl was searched at −1. With about twice the starts its energy stayed within 0.05 eV at 17 of 24 sites, fell at six, by up to 0.3 eV (about 25% of r²SCAN's gap), and rose at one, by 0.4. A site then also starts from the whole cell's other minima, which lowered about one in eight, by a median of 0.3 eV and up to 1.2. Others may be missed by as much. In cells eight times as large, 20 forms with two electrons trapped beside one H were relaxed again too. Five of the nine whose filled level lay over r²SCAN's conduction edge or within 0.3 eV of it gave them to the band, but none of 11 deeper ones. With their electrons kept, their levels moved by 0.05 eV (root mean square; 3% of r²SCAN's gap). With the hydroxyl, 13 r²SCAN levels differed in VASP by 0.02 eV (2% of the gap), and 11 lay on average 0.57 eV over the RPA's, HSE06's 0.36 over, DD-PBE0's 0.04 under and HISS's 0.06 over (19, 12, 1 and 2% of G₀W₀'s gap). The correction for images puts its whole charge at the H, which by a model of two point charges lowers its level by about 0.02 eV.", "lab_check": "We found no measured thermodynamic level or formation energy of this defect in an amorphous film, so those and their trends with composition are unchecked. r²SCAN and HSE06 make H a shallow donor in crystalline ZnO, In₂O₃ and β-Ga₂O₃, as H or muonium is observed to be, while DD-PBE0 and HISS put its (+1/−1) level 0.3 eV under β-Ga₂O₃'s conduction edge. In dense amorphous InGaZnO₄ each method makes the lowest H⁺ stabler than the lowest H⁻ up to the conduction edge, in all eight cells, and in HSE06 no neutral atom was stable at any of 58 sites, as measured carriers and muons imply. A hydroxyl beside two trapped electrons, which was searched after that check, is stabler than the cell's lowest H⁺ at the edge in one of them in DD-PBE0 and HISS, and in none in r²SCAN or HSE06. With no bar set, H⁻'s filled level there (at the 50 or so sites where it stood out from the valence band) was on average 27% shallower in HSE06 than a measured state that grows with H but may be OH's, and 3 to 6% deeper in HISS and DD-PBE0. Five of hydrogen's harmonic wavenumbers in crystalline ZnO and In₂O₃ were 5.3% from measured ones in r²SCAN (root mean square, with the stretches' anharmonicity taken out), which just misses our bar of 5%. HSE06's gap of amorphous InGaZnO₄ is 21% under measured ones, and DD-PBE0's and HISS's are 8 to 9% over.", "cell": {"atoms": "In24 Zn48 O84", "side_Å": 12.61, "film's_density_g/cm³": 6.17}, "site": "cell 6, site 117, an O that was chosen at random, apart from its cell's others", "cell's_gap_eV": {"r²SCAN": 1.11, "HSE06": 2.24, "DD-PBE0": 2.92, "HISS": 3.13, "HSE06, relaxed": 2.27}, "calculated_static_permittivity_in_the_correction": 14.1, "charges": [{"charge": "+1", "starting_structures": "58, of which 12 went to another place or bonding", "hydrogen_is": "a hydroxyl", "hydrogen": [{"nearest_O_Å": 0.978, "next_O_Å": 1.82, "between_those_O_Å": 2.68, "nearest_O's_metals": "In at 2.12 Å (6 O), In at 2.14 Å (6 O)", "Bader_charge_e": 0.6}], "from_the_chosen_site_Å": 3.2, "film's_change": {"furthest_move": "Zn by 1.32 Å", "move_over_0.5_Å": "2 Zn and 1 In", "bonds_broken": "1 In–O and 2 Zn–O", "bonds_made": "2 Zn–O"}, "atoms_within_3.5_Å_xyz": "H 0.00 0.00 0.00; O -0.26 -0.45 -0.83; O 0.09 -0.12 1.81; O 2.17 0.79 -0.26; Zn -1.03 -1.63 1.33; O -1.73 1.85 -0.10; In 1.29 0.08 -2.17; In -2.36 -0.10 -1.12; In -0.80 1.75 2.01; In 2.15 -0.32 1.87; O -2.85 -1.11 0.78; O 0.73 2.32 -2.16; O -0.43 -3.28 0.29; In 1.65 2.97 -0.37; Zn -1.21 2.57 -1.90; O 0.97 -2.16 -2.48", "H's_wavenumbers_cm⁻¹": [3457, 1067, 757], "formation_energy_eV": {"r²SCAN": -0.98, "HSE06": -0.8, "DD-PBE0": -0.5, "HISS": -0.54, "HSE06, relaxed": -0.79}, "of_which_the_images'_correction_in_r²SCAN_eV": 0.09}, {"charge": "0", "searched_without": "any start from the hydroxyl beside trapped electrons, which with one electron may be a form too, and the lowest", "starting_structures": "2, of which 2 gave electrons to the conduction band", "no_form": "r²SCAN found none here, and the hybrids weren't tried."}, {"charge": "−1", "searched_as": "H⁻ on metal", "starting_structures": "45, of which 12 went to another place or bonding and 11 gave electrons to the conduction band", "hydrogen_is": "H on metal", "hydrogen": [{"nearest_O_Å": 2.526, "its_metals": "Zn at 1.75 Å (4 O), In at 2.02 Å (5 O), In at 2.11 Å (4 O)", "Bader_charge_e": -0.5}], "from_the_chosen_site_Å": 2.97, "film's_change": {"furthest_move": "O by 2.21 Å", "move_over_0.5_Å": "4 O, 2 Zn and 1 In", "bonds_broken": "2 In–O and 2 Zn–O", "bonds_made": "2 In–O and 2 Zn–O"}, "atoms_within_3.5_Å_xyz": "H 0.00 0.00 0.00; Zn -0.70 1.60 -0.15; In -1.21 -1.20 1.08; In 1.31 -0.15 -1.65; O 1.05 1.93 -1.24; O 1.17 -2.11 -1.06; O -2.28 0.74 1.14; O 0.48 -1.20 2.37; Zn -1.77 -0.51 -2.19; O -2.10 -1.84 -0.72; O -2.03 1.34 -1.58; Zn 1.99 -0.02 2.17; O 1.57 1.80 2.06; O -0.10 -0.76 -3.18; O -0.50 3.22 0.91; In 1.43 -2.94 0.91", "H's_wavenumbers_cm⁻¹": [1260, 1127, 601], "highest_filled_Kohn–Sham_level_with_over_8%_on_H,_where_near_or_over_the_valence_edge_eV": {"HSE06": -1.92, "DD-PBE0": -2.59, "HISS": -2.74, "HSE06, relaxed": -1.95}, "formation_energy_eV": {"r²SCAN": 1.37, "HSE06": 1.26, "DD-PBE0": 0.96, "HISS": 0.94, "HSE06, relaxed": 1.24}, "of_which_the_images'_correction_in_r²SCAN_eV": 0.08}, {"charge": "−1", "searched_as": "a hydroxyl beside two trapped electrons", "starting_structures": "98, of which 73 gave electrons to the conduction band, 9 went to another place or bonding and 4 trapped their charge elsewhere in the film", "hydrogen_is": "a hydroxyl", "hydrogen": [{"nearest_O_Å": 1.0, "next_O_Å": 1.74, "between_those_O_Å": 2.68, "nearest_O's_metals": "Zn at 1.92 Å (4 O), Zn at 2.04 Å (4 O), In at 2.35 Å (6 O)", "Bader_charge_e": 0.62}], "trapped_electrons": {"of_the_highest_filled_level": "In with 3 O has 22% (and gains 0.83 e), In with 4 O has 8% (and gains 0.25 e)", "closest_of_those_metals": "In–In at 2.79 Å, against 3.65 in the perfect film"}, "from_the_chosen_site_Å": 3.46, "film's_change": {"furthest_move": "In by 1.42 Å", "move_over_0.5_Å": "2 In, 2 Zn and 2 O", "bonds_broken": "3 In–O and 2 Zn–O", "bonds_made": "2 Zn–O"}, "atoms_within_3.5_Å_xyz": "H 0.00 0.00 0.00; O -0.81 -0.24 0.53; O 0.91 0.26 -1.46; Zn -1.20 -1.76 -0.79; Zn -2.15 1.10 0.23; O 1.66 -0.51 1.72; O 0.55 -2.58 -0.72; In -0.22 -0.28 2.80; Zn -0.37 0.68 -2.87; In 2.41 1.37 1.25; O -1.52 -0.96 -2.53; In 1.77 -1.67 -2.10; O -1.58 2.92 -0.08; O -0.61 1.96 2.69; Zn 0.81 -3.16 1.11; Zn 2.40 1.27 -2.15", "H's_wavenumbers_cm⁻¹": [3062, 1143, 977], "trapped_electrons'_Kohn–Sham_level_eV": {"r²SCAN": -0.03, "HSE06": -0.55, "DD-PBE0": -1.19, "HISS": -0.99, "HSE06, relaxed": -0.69}, "formation_energy_eV": {"r²SCAN": 1.49, "HSE06": 1.27, "DD-PBE0": 0.98, "HISS": 1.06, "HSE06, relaxed": 1.23}, "of_which_the_images'_correction_in_r²SCAN_eV": 0.07, "relaxed_at_+1,_in_r²SCAN_at_the_lower_cutoff": {"over_the_form_given_at_+1_eV": 0.44, "film's_furthest_atom_from_its_first_place_Å": 0.59}}], "level_(+1/−1)_from_the_conduction_edge_eV": {"r²SCAN": 1.17, "HSE06": 1.03, "DD-PBE0": 0.73, "HISS": 0.74, "HSE06, relaxed": 1.01}, "that_level_with_each_form_at_−1_eV": {"searched as H⁻ on metal": {"r²SCAN": 1.17, "HSE06": 1.03, "DD-PBE0": 0.73, "HISS": 0.74, "HSE06, relaxed": 1.02}, "searched as a hydroxyl beside two trapped electrons": {"r²SCAN": 1.23, "HSE06": 1.04, "DD-PBE0": 0.74, "HISS": 0.8, "HSE06, relaxed": 1.01}}, "stable_charge_at_the_conduction_edge,_before_any_hop": {"r²SCAN": "+1", "HSE06": "+1", "DD-PBE0": "+1", "HISS": "+1", "HSE06, relaxed": "+1"}, "those_methods_agree_on_it": true, "notes": ["In the first form at −1, the film doesn't go back once the defect is undone, but in r²SCAN stays 0.09 eV over where it began.", "In the second form at −1, in r²SCAN, the highest filled level lies over the conduction edge or within 0.3 eV of it, so in a larger cell the band may take its electrons."], "note_on_the_runs": "A run of rough relaxations has up to four, with the time of all and the steps of the longest.", "run_times": ["rough r²SCAN relaxations of a search, in our DFT code, 29 runs (156 to 157 atoms): 50 to 438 s each on 8 vCPUs (AMD EPYC).", "relaxations with a learned potential, and not DFT, 2 runs (157 atoms): 7 to 8 s each on one shared H100.", "r²SCAN relaxation and single point, in our DFT code, 4 runs (156 to 157 atoms): 145 to 155 s each on 8 vCPUs (AMD EPYC).", "single points in HSE06, DD-PBE0, HISS, with the search for lower states, in our DFT code, 2 runs (157 atoms): 763 to 1,267 s each on 16 vCPUs (AMD EPYC, Intel Xeon).", "HSE06 relaxation and single point, in our DFT code, 2 runs (157 atoms): 335 to 625 s each on 16 vCPUs (AMD EPYC, Intel Xeon).", "r²SCAN force constants by finite differences, in our DFT code, 3 runs (157 atoms): 136 to 864 s each on 8 vCPUs (AMD EPYC, Intel Xeon).", "rough r²SCAN relaxations of a search, in our DFT code, 30 runs (156 to 157 atoms): 70 to 2,125 s each on 4 vCPUs (AMD EPYC, Intel Xeon).", "single points in HSE06, DD-PBE0, HISS, with the search for lower states, in our DFT code (157 atoms): 56 s on one H100.", "HSE06 relaxation and single point, in our DFT code (157 atoms): 22 s on one H100.", "the molecule H₂ in each method, in our DFT code (2 atoms): 80 s on one H200.", "r²SCAN relaxation and single point, in our DFT code (156 atoms): 10 s on one H200.", "single points in HSE06, DD-PBE0, HISS, with the search for lower states, in our DFT code (156 atoms): 33 s on one H200.", "HSE06 relaxation and single point, in our DFT code (156 atoms): 28 s on one H200.", "single points in r²SCAN, HSE06, DD-PBE0, HISS, with the search for lower states, in our DFT code (156 atoms): 98 s on one H200.", "single points in HSE06, with the search for lower states, in our DFT code (156 atoms): 31 s on one H200."]}